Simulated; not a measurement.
{"formula": "Rb4Pu3O10", "space_group": "P2_1/c", "property": "magnetic ground state among collinear orders", "method": {"name": "r²SCAN+U (U = 1 eV on Pu)", "program": "dft", "known_error": "Our tests don't give its error for the magnetic order of a compound of Np or Pu, and it can choose the wrong order, or give one to a crystal that really has none."}, "notes": ["The moments are spins alone, and a site's is that within a sphere whose radius is about 0.4 of its atom's shortest bond.", "A label such as Pu1 counts that element's sites, in the structure's order.", "The values with spin–orbit coupling rest on a further run, with no atom moved and the spins started along c. All the others leave it out. A small change in an actinide's spin doesn't show that the coupling matters little.", "The crystal's structure is within 0.1 Å of space group Cmce.", "The moments on plutonium are the spins alone, without the orbital moment, which opposes the spin and is usually as large or larger. The real moments on plutonium, and their order, may be quite different, or they may vanish.", "The ground state's band edges weren't searched for again with spin–orbit coupling, so its gap with that may be too wide. The ground state's two gaps alone don't show whether spin–orbit coupling has inverted the bands.", "With spin–orbit coupling a gap in r²SCAN+U is usually too narrow, unless the bands are inverted, so it needn't be nearer the real one than the gap without."], "caution": "Some of these results are doubtful; see the notes after them.", "structure": {"cell": {"a": 15.866, "b": 6.145, "c": 6.146, "beta": 101.1}, "sites": [["Rb", "4e", 0.1377, 0.0009, 0.5685], ["Rb", "4e", 0.4118, 0.5005, 0.2056], ["Pu", "2a", 0, 0, 0], ["Pu", "4e", 0.2783, 0.5, 0.6386], ["O", "4e", 0.0009, 0.2481, 0.2469], ["O", "4e", 0.1542, 0.003, 0.0746], ["O", "4e", 0.2794, 0.2367, 0.9], ["O", "4e", 0.2795, 0.7368, 0.8793], ["O", "4e", 0.4004, 0.5031, 0.7021]], "relaxed_in": "r²SCAN+U (U = 1 eV on Pu)", "starting_structure": "a calculated one from the Alexandria database"}, "values": {"magnetic_order": "ferromagnetic", "kind_of_order_is_decided_in_this_method": false, "net_moment_μB_per_formula_unit": 8.0, "magnetisation_T": 0.32, "site_moments_μB": {"Pu1": 3.48, "Pu2": 1.95, "O1": -0.07, "O2": -0.12, "O5": -0.13, "O3": -0.09, "O4": -0.08}, "with_spin_orbit": {"sizes_of_spin_moments_μB": {"Pu": {"from": 1.77, "to": 3.29}}, "net_spin_moment_μB_per_formula_unit": 7.55}, "without_it_on_the_same_k_points": {"sizes_of_spin_moments_μB": {"Pu": {"from": 1.95, "to": 3.48}}, "net_spin_moment_μB_per_formula_unit": 8.0}, "list_of_orders_from_another_structure_or_filling": [{"order": "spins opposed in all of the Pu–Pu pairs at 4.30 Å, none at 4.33 Å and all at 7.55 Å", "energy_meV_per_magnetic_atom": -1.9}, {"order": "spins opposed in all of the Pu–Pu pairs at 4.30 Å, none at 4.33 Å and none at 7.55 Å", "energy_meV_per_magnetic_atom": -0.8}, {"order": "spins opposed in half of the Pu–Pu pairs at 4.30 Å, none at 4.33 Å and all at 7.55 Å", "energy_meV_per_magnetic_atom": -0.6}, {"order": "parallel spins", "energy_meV_per_magnetic_atom": 0}, {"order": "spins opposed in all of the Pu–Pu pairs at 4.30 Å, all at 4.33 Å and all at 7.55 Å", "energy_meV_per_magnetic_atom": 38}]}, "ground_state": {"method": "r²SCAN+U", "program": "dft", "energy_above_hull_meV_per_atom": 52}, "notes_on_the_results": {"notes": ["By their coarse meshes of k-points, the list's energies can be several meV off.", "The runs in the list of orders had another structure, spin state or filling of the orbitals than the ground state, so their energies don't measure the coupling of its spins.", "The crystal's relaxation began in space group I4/mmm with 17 atoms in the primitive cell, and didn't keep that symmetry.", "The magnetic order is undecided, since an order that lay near or below parallel spins in rougher runs has no final run on this structure. The values are for the lowest that has one. The pairs that O bridges at over 140° are Pu–O–Pu at 4.34 Å (179°).", "This is the lowest state found from 15 collinear starts. The list's distances and energies, per Pu, are from rougher runs with fewer k-points, on the structure to which parallel spins first relaxed. With the two compared states relaxed and with the full k-points, the best other state (spins opposed in half of the pairs at 4.30 Å, none at 4.33 Å and all at 7.55 Å) lies 4.6 meV per Pu higher. The list leaves out further states, from 0.0 up.", "Parallel spins gain 36 meV per Pu by a distortion that changes the crystal's symmetry, to which an opposed order led. Much of that gain may come from another filling of the f orbitals, and not from the atoms' moves.", "Another order, which lay 1.9 meV per Pu below parallel spins in the rougher runs, has no final run on this state's structure. So their lead may be smaller.", "The electrons with a U may settle in several states, and this is the lowest that a search found in this cell. The orbitals with a U have less symmetry than the starting structure, and the atoms were free to follow. An order of f orbitals can distort a crystal far more here than it really does. A run that starts from free atoms' orbitals, with high parallel spins, ends instead in a metal. That lies 15 meV per atom above the lowest state that a search of the orbitals finds, with both on a starting guess that a learned potential had relaxed and DFT hadn't."]}}